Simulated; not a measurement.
{"formula": "Ag2SnTeO6", "space_group": "C2/m", "property": "relaxed structure and formation energy", "method": {"name": "r²SCAN", "program": "our DFT code", "known_error": "On oxides and halides in our tests, it missed measured formation enthalpies by 0.07 eV per atom and volumes by 1% on average. Its competing phases and elements may have used any of our builds. Put on one zero, their energies agreed within 0.13 meV per atom in nine of ten, but about one magnetic run in fifty ended in another state."}, "notes": ["A learned potential took the relaxation's first steps, and DFT finished it. No distortion of lower symmetry was looked for, except any that an order of spins or orbitals brings, so the crystal may be unstable against one.", "The values with spin–orbit coupling rest on a further run, with no atom moved. All the others leave it out. In our tests on six compounds, our DFT code and VASP differed by 0.01 eV per atom on average in the coupling's effect on the formation energy.", "The hull is built from a list of measured and predicted phases of these elements, in the same method. Most of those were relaxed by a learned potential and then loosely by DFT, which in a few left the potential's cell as it was.", "In our tests the cohesive energies of 22 transition metals missed by 0.4 eV per atom on average, and a compound carries its elements' errors in proportion.", "A label such as O1 counts that element's sites, in the structure's order.", "Our list of phases has no other structure of this formula, so none was compared.", "Its two gaps alone don't show whether spin–orbit coupling has inverted the bands.", "r²SCAN puts Cu's and Ag's filled d levels too high, so such a compound's gap is typically 0.8 to 1.5 eV too narrow, and can close."], "caution": "Some of these results are doubtful; see the notes after them.", "structure": {"cell": {"a": 9.525, "b": 5.589, "c": 5.535, "beta": 125.44}, "sites": [["Ag", "4i", 0.2501, 0, 0.7432], ["Sn", "2a", 0, 0, 0], ["Te", "2d", 0, 0.5, 0.5], ["O", "4i", 0.2589, 0, 0.164], ["O", "8j", 0.0507, 0.2573, 0.311]], "relaxed_in": "r²SCAN", "before_relaxation": {"source": "a calculated one from the Open Quantum Materials Database", "space_group": "P2_1/c", "cell": {"a": 5.561, "b": 5.57, "c": 9.632, "beta": 125.19}, "sites": [["Ag", "4e", 0.2459, 0.0232, 0.7495], ["Sn", "2a", 0, 0, 0], ["Te", "2d", 0.5, 0, 0.5], ["O", "4e", 0.1699, 0.2006, 0.4539], ["O", "4e", 0.2578, 0.7148, 0.4545], ["O", "4e", 0.3478, 0.0171, 0.2583]]}}, "values": {"formation_energy_eV_per_atom": -0.965, "energy_above_hull_meV_per_atom": 71, "cohesive_energy_eV_per_atom": 3.8, "band_gap_eV": 0.09, "gap_is_direct": false, "least_direct_gap_eV": 0.19, "density_g_per_cm3": 7.72, "volume_Å3_per_atom": 12.0, "magnetic_order": "none", "formation_energy_with_spin_orbit_eV_per_atom": -0.954, "band_gap_with_spin_orbit_eV": 0.05, "least_direct_gap_with_spin_orbit_eV": 0.17, "dimensions_of_bonding": 3, "is_polar": false, "nearest_neighbours_Å": {"Te–O": 1.94, "Sn–O": 2.07, "Ag–O": 2.28}, "neighbours": {"Ag": "7 O (5 at 2.28 to 2.49 and 2 at 2.85 Å) [4 more O at 3.06 to 3.08 Å]", "Sn": "6 O (4 at 2.07 and 2 at 2.08 Å) [SnO₆ octahedron]", "Te": "6 O at 1.94 Å [TeO₆ octahedron]", "O1": "1 Te at 1.94 Å, 1 Sn at 2.08 Å and 3 Ag (1 at 2.28 and 2 at 2.85 Å)", "O2": "1 Te at 1.94 Å, 1 Sn at 2.07 Å (Te–O–Sn 157°) and 2 Ag at 2.48 and 2.49 Å"}, "shortest_distances_of_other_pairs_Å": {"Ag–Sn": 3.35, "Ag–Ag": 3.88}, "lowest_mixture_of_other_formulas": [{"formula": "Ag2TeO4", "space_group": "C2/c", "share_of_atoms": 0.7, "formation_energy_eV_per_atom": -0.679, "structure_is_from": "the Materials Project"}, {"formula": "SnO2", "space_group": "P4_2/mnm", "share_of_atoms": 0.3, "formation_energy_eV_per_atom": -1.869, "structure_is_from": "the Materials Project"}], "energy_above_that_mixture_meV_per_atom": 71}, "notes_on_the_results": {"notes": ["With a gap as narrow as this crystal's, r²SCAN can put the wrong valley lowest, as it does in Ge.", "The crystal's relaxation began in space group P2_1/c with 20 atoms in the primitive cell, and ended within 0.03 Å of the higher symmetry of space group C2/m.", "Through its 7 O, Ag shares edges with 4 Ag, 3 Sn and 3 Te, and corners with 2 Ag, 1 Sn and 1 Te. Through its 6 O, Sn shares edges with 6 Ag, and corners with 2 Ag and 6 Te. Through its 6 O, Te shares edges with 6 Ag, and corners with 2 Ag and 6 Sn.", "The formation energy is relative to fcc Ag, grey Sn, trigonal Te and O₂ molecules.", "No lower state came from starting with parallel or opposed spins.", "The band gap is indirect, from a point near k = (0.52, 0, 0.18) to Γ. The least direct gap lies at Γ. Here k is in the reciprocal axes of the conventional cell."]}, "run_times": {"relaxation_and_ground_state": ["The learned potential PET-MAD, first guess at the structure, which DFT may not use (20 atoms): 14 s on 4 vCPUs (AMD EPYC).", "Our DFT code, r²SCAN single point, 10 runs: from 7 s (10 atoms, 144 k-points, light settings) to 20 s (20 atoms, 36 k-points, spin-polarised) on 4 vCPUs (AMD EPYC), summing to 2.2 min.", "Our DFT code, r²SCAN single point, 12 runs: from 6 s (20 atoms, 72 k-points, spin-polarised, light settings) to 15 s (40 atoms, 48 k-points, spin-polarised, light settings) on 16 vCPUs (AMD EPYC), summing to 2.0 min.", "Our DFT code, r²SCAN relaxation, 4 runs: from 8 s (10 atoms, 300 k-points, 2 steps) to 18 s (20 atoms, 378 k-points, 2 steps) on 16 vCPUs (AMD EPYC), summing to 59 s.", "Our DFT code, r²SCAN single point with band energies (10 atoms, 7×7×7 k-mesh, bands at 477 k-points): 12 s on 16 vCPUs (AMD EPYC).", "Our DFT code, r²SCAN single point with band energies (10 atoms, 7×7×7 k-mesh, bands at 16 k-points): 17 s on 4 vCPUs (AMD EPYC).", "Our DFT code, r²SCAN+SOC single point with band energies, 2 runs (10 atoms, 6×6×6 k-mesh): 15 s (bands at 14 k-points) and 17 s (with a search for the band edges over many further k-points) on 16 vCPUs (AMD EPYC).", "Together these used 71 vCPU-minutes."]}}